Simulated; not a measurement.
{"formula": "KPtAtO6", "space_group": "P312", "property": "refractive index and optical absorption", "method": {"name": "r²SCAN by independent particles, moved to HSE06's gap, without excitons, local fields, phonons or spin–orbit coupling", "program": "dft", "known_error": "In our tests on 54 crystals with direct gaps over 1.2 eV, it missed the refractive index measured below the gap by 3% on average, while Abbe numbers were about a quarter too high, and absorption near the edge was often only half the measured."}, "notes": ["If p, d or f levels of Pt and At form a band edge, spin–orbit coupling mixes them, which can brighten a weak or forbidden transition, though not one that parity forbids.", "The onsets share the error of HSE06's gap. We have no test on such crystals, and in our tests on nine compounds of Pd, Pt or Ir without moments, none an oxide, fluoride or chloride, HSE06 missed the measured gap by 0.3 eV on average, either way.", "The remaining notes are on the crystal's structure and ground state.", "Nearly all the compounds of At from which the hull is built are copies of like elements' compounds, so a missing competing phase is likelier than usual.", "Spin–orbit coupling, left out unless a result names it, is strong in At. In our r²SCAN tests it raised four astatides' formation energies by 0.2 eV per At atom, lowered KAtF₄'s by as much, and narrowed the astatides' gaps by up to 0.9 eV.", "In our tests on compounds of Rh, Ir, Pd, Pt or Au with oxygen or a halogen, the gap in r²SCAN was typically 30 to 50% narrower than HSE06's, which may itself be too wide."], "caution": "Some of these results are doubtful; see the notes after them.", "values": {"refractive_index_at_long_wavelengths": 2.33, "electronic_permittivity": 5.42, "refractive_index_at_589_nm": 3.01, "refractive_index_at_589_nm_by_polarisation": {"across c": 3.39, "along c": 2.03}, "birefringence_at_long_wavelengths": 0.559, "birefringence_at_589_nm": 1.363, "abbe_number": null, "onset_of_direct_absorption_at_1_per_μm_eV": 2.34, "onset_above_band_gap_eV": 0.24, "onset_of_direct_absorption_at_10_per_μm_eV": 2.34, "direct_absorption_at_589_nm_per_μm": 0, "efficiency_of_an_ideal_solar_cell_0.5_μm_thick_by_direct_absorption_percent": 13.6}, "structure": {"cell": {"a": 5.338, "c": 5.998}, "sites": [["K", "1a", 0, 0, 0], ["Pt", "1d", "1/3", "2/3", 0.5], ["At", "1f", "2/3", "1/3", 0.5], ["O", "6l", 0.0095, 0.3712, 0.6828]], "relaxed_in": "r²SCAN", "starting_structure": "a guess, made by putting other elements into another crystal's structure, with its cell estimated from like compounds, by learned potentials and a fit to DFT's volumes"}, "ground_state": {"method": "r²SCAN", "program": "dft", "energy_above_hull_meV_per_atom": 77, "magnetic_order": "none"}, "notes_on_the_results": {"notes": ["Every transition is moved up by 1.00 eV, which makes the least direct gap 2.34 eV, as in HSE06. The band gap in HSE06 is 2.09 eV, and without phonons nothing is absorbed between the two.", "The transition across r²SCAN's least direct gap, at M, is weak: its Kane energy 2|p|²/m is 0.23 eV, as a mean over polarisations (0.34 across c and 0.01 along c). No transition at that point up to 3.0 eV higher has a mean Kane energy of 1 eV. But absorption is strong just above that gap, so the transition across the least direct gap doesn't describe the edge.", "Up to 9 eV, the mean ε₂, smoothed by 0.1 eV, has 6 peaks, of which the lowest in energy and the most prominent are 11 at 2.4 eV, 3.0 at 4.1 eV, 4.4 at 5.8 eV and 6.2 at 7.1 eV.", "The mean index doesn't rise from 656 nm to 486, where it is 2.72 and 1.93, so it has no Abbe number.", "Sunlight (AM1.5G) offers 12.6 mA/cm² above the band gap of 2.09 eV, of which a film 500 nm thick on a mirror, with no reflection at its front, absorbs 8.3 by direct transitions. With only the radiative loss of a perfect absorber with that gap, a film's efficiency would be 13.6%.", "Spin–orbit coupling, which is left out, narrows the least direct gap by 0.24 eV, and may move the onsets by as much. The absorption at 589 nm could then be much stronger."]}, "run_times": {"this_property": ["HSE06 single point with band energies (9 atoms, 5×5×5 k-mesh, bands at 6 k-points): 32 s on 16 vCPUs (AMD EPYC).", "r²SCAN single point with independent-particle optics, 2 runs (9 atoms, 150 k-points): 10 s (1 k-point for the optics, 18 empty bands) and 18 min (36 empty bands, k·p interpolation between the k-points) on 4 vCPUs.", "Together these used 83 vCPU-minutes."]}}